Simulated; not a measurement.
{"material": "β-Al₀.₂₅In₀.₅Ga₁.₂₅O₃/β-In₀.₂₅Ga₁.₇₅O₃ on β-Al₀.₂₅In₀.₅Ga₁.₂₅O₃(010)", "family": "junctions of β-Ga₂O₃'s alloys", "design": {"substrate": "beta-Al0.25In0.5Ga1.25O3", "face": "010", "first": "beta-Al0.25In0.5Ga1.25O3", "second": "beta-In0.25Ga1.75O3"}, "junction": "β-Al₀.₂₅In₀.₅Ga₁.₂₅O₃/β-In₀.₂₅Ga₁.₇₅O₃ on β-Al₀.₂₅In₀.₅Ga₁.₂₅O₃(010)", "structure": "β-gallia", "substrate": "β-Al₀.₂₅In₀.₅Ga₁.₂₅O₃", "face": "(010)", "method": {"program": "dft", "version": "0.2.0 for most permittivities and relaxations of superlattices", "settings": "PAW at 520 eV. Each layer is relaxed in r²SCAN as a strained bulk crystal. Its band edges are those of a dielectric-dependent hybrid, which is PBE0 with its share of exact exchange set once to the inverse of the layer's electronic permittivity in r²SCAN. r²SCAN adds the shifts from a finer k-mesh and from spin–orbit coupling. The potentials at the atoms of an r²SCAN superlattice line up the two layers, whose middles are held while the interfaces relax, and the barriers are the mean of its two interfaces'."}, "check_against_measurements": {"summary": "The barrier for electrons was compared with 10 measured junctions of β-(Al,Ga)₂O₃ on β-Ga₂O₃ (Bhuiyan et al., 2020, 2021 and 2023; Wakabayashi et al., 2018), each a valence offset from photoemission plus measured gaps, with up to 52% Al, which was rounded to eighths. Its mean error was 0.07 eV in a value and 0.12 eV in a change between two junctions, but nine of the ten come from one laboratory and are uncertain by 0.15 to 0.2 eV, and four are on (100), which isn't offered here since its calculated value depends by up to 0.2 eV on where the alloy's cell is cut. The barrier for holes, on which the type of alignment rests, failed its check, and the face's effect, alloys with In or more Al, other substrates and the gaps are unchecked.", "properties": {"barrier for electrons": {"bar": "met", "least_change_taken_as_resolved": "0.2 eV"}}, "failed": {"barrier for holes": "an error in a change of 0.133 eV, against a bar of 0.06 and 0.125 for predicting no change"}}, "warnings": "An alloy is one small ordered cell, the interfaces are undoped, and the atoms don't vibrate. Whether a layer could be grown, or would relax its strain, separate or take another structure, is untested.", "definitions": "The barrier for electrons is the second layer's conduction edge less the first's, and that for holes is the first's valence edge less the second's. Of the four methods, the last is the result, and the only one that the check against measurements speaks of. The substrate only sets the lattice in the plane. Strain is positive under tension, against a lattice that in an alloy is interpolated linearly between calculated ones.", "barriers_from_the_first_layer_into_the_second_eV": {"r²SCAN": {"electrons": 0.002, "holes": 0.138}, "HSE06": {"electrons": 0.03, "holes": 0.149}, "dielectric-dependent hybrid": {"electrons": 0.005, "holes": 0.103}, "that hybrid with spin–orbit coupling": {"electrons": 0.005, "holes": 0.103}}, "calculated_alignment": "between straddling and staggered, as one barrier is under 0.1 eV", "layers": [{"material": "β-Al₀.₂₅In₀.₅Ga₁.₂₅O₃", "is_an_ordered_model_of_an_alloy": true, "strains_along_the_cell_vectors_in_the_plane_percent": [0.0, 0.0], "principal_strains_in_the_plane_percent": [0.0, 0.0], "strain_along_the_growth_percent": 0.04, "mean_bonds_A": {"In–O": 2.146, "Al–O": 1.976, "Ga–O": 2.026, "Ga–O in tetrahedra": 1.85}, "electronic_permittivity_r2scan": 3.74, "share_of_exact_exchange": 0.268, "orbitals_of_the_edges_r2scan": {"valence": {"O 2p": 0.985, "Ga 3d": 0.01}, "conduction": {"O 2s": 0.289, "O 2p": 0.053, "In 5s": 0.212, "In 5p": 0.006, "Al 3s": 0.041, "Ga 4s": 0.389, "Ga 4p": 0.01}}, "gap_eV": {"r²SCAN": 2.561, "HSE06": 3.65, "dielectric-dependent hybrid": 4.542, "that hybrid with spin–orbit coupling": 4.544}, "structure_before_relaxing_A": {"symbols": ["O", "O", "O", "O", "O", "O", "O", "O", "O", "O", "O", "O", "In", "In", "Al", "Ga", "Ga", "Ga", "Ga", "Ga"], "cell": [[5.89, 0.0, 0.0], [-2.797629, 12.246515, 0.0], [0.0, 0.0, 3.117]], "positions": [[0.186291, 2.020675, 0.0], [2.83208, 2.118647, 0.0], [0.126106, 6.074271, 0.0], [2.966265, 6.172243, 0.0], [0.260291, 10.127868, 0.0], [2.90608, 10.22584, 0.0], [4.365079, 0.048986, 1.5585], [1.659105, 4.00461, 1.5585], [4.304894, 4.102582, 1.5585], [-1.212523, 8.143932, 1.5585], [1.433266, 8.241904, 1.5585], [-1.272708, 12.197528, 1.5585], [3.089346, 4.163815, 0.0], [0.003025, 8.0827, 0.0], [1.401839, 1.959442, 1.5585], [1.690532, 10.287072, 1.5585], [4.430763, 1.102186, 0.0], [-1.338392, 11.144328, 0.0], [0.060422, 5.021071, 1.5585], [3.031949, 7.225444, 1.5585]]}, "structure_after_relaxing_A": {"symbols": ["O", "O", "O", "O", "O", "O", "O", "O", "O", "O", "O", "O", "In", "In", "Al", "Ga", "Ga", "Ga", "Ga", "Ga"], "cell": [[5.89, 0.0, 0.0], [-2.797629, 12.246515, 0.0], [0.0, 0.0, 3.118281]], "positions": [[0.222554, 1.865624, 0.0], [2.74783, 1.955295, 0.0], [0.143786, 5.927809, 0.0], [2.940529, 6.276288, 0.0], [0.312758, 10.292997, 0.0], [2.94076, 10.384561, 0.0], [4.38672, 0.103459, 1.559141], [1.512408, 3.790948, 1.559141], [4.3818, 4.0089, 1.559141], [-1.303965, 8.187163, 1.559141], [1.555151, 8.38799, 1.559141], [-1.289219, 12.237508, 1.559141], [3.003253, 4.121975, 0.0], [0.067215, 8.108132, 0.0], [1.352322, 1.832465, 1.559141], [1.752285, 10.439205, 1.559141], [4.425191, 1.093749, 0.0], [-1.305986, 11.246232, 0.0], [0.044486, 4.929905, 1.559141], [3.033834, 7.274939, 1.559141]]}}, {"material": "β-In₀.₂₅Ga₁.₇₅O₃", "is_an_ordered_model_of_an_alloy": true, "strains_along_the_cell_vectors_in_the_plane_percent": [0.49, 1.01], "principal_strains_in_the_plane_percent": [0.36, 1.34], "strain_along_the_growth_percent": -0.52, "mean_bonds_A": {"In–O": 2.149, "Ga–O": 2.018, "Ga–O in tetrahedra": 1.852}, "electronic_permittivity_r2scan": 3.83, "share_of_exact_exchange": 0.261, "orbitals_of_the_edges_r2scan": {"valence": {"O 2p": 0.982, "Ga 4p": 0.007, "Ga 3d": 0.006}, "conduction": {"O 2s": 0.305, "O 2p": 0.014, "In 5s": 0.107, "Ga 4s": 0.56, "Ga 4p": 0.013}}, "gap_eV": {"r²SCAN": 2.701, "HSE06": 3.828, "dielectric-dependent hybrid": 4.651, "that hybrid with spin–orbit coupling": 4.652}, "structure_before_relaxing_A": {"symbols": ["O", "O", "O", "O", "O", "O", "O", "O", "O", "O", "O", "O", "In", "Ga", "Ga", "Ga", "Ga", "Ga", "Ga", "Ga"], "cell": [[5.89, 0.0, 0.0], [-2.797629, 12.246515, 0.0], [0.0, 0.0, 3.070423]], "positions": [[0.186291, 2.020675, 0.0], [2.83208, 2.118647, 0.0], [0.126106, 6.074271, 0.0], [2.966265, 6.172243, 0.0], [0.260291, 10.127868, 0.0], [2.90608, 10.22584, 0.0], [4.365079, 0.048986, 1.535211], [1.659105, 4.00461, 1.535211], [4.304894, 4.102582, 1.535211], [-1.212523, 8.143932, 1.535211], [1.433266, 8.241904, 1.535211], [-1.272708, 12.197528, 1.535211], [3.089346, 4.163815, 0.0], [0.003025, 8.0827, 0.0], [1.401839, 1.959442, 1.535211], [1.690532, 10.287072, 1.535211], [4.430763, 1.102186, 0.0], [-1.338392, 11.144328, 0.0], [0.060422, 5.021071, 1.535211], [3.031949, 7.225444, 1.535211]]}, "structure_after_relaxing_A": {"symbols": ["O", "O", "O", "O", "O", "O", "O", "O", "O", "O", "O", "O", "In", "Ga", "Ga", "Ga", "Ga", "Ga", "Ga", "Ga"], "cell": [[5.89, 0.0, 0.0], [-2.797629, 12.246515, 0.0], [0.0, 0.0, 3.070045]], "positions": [[0.14663, 1.862955, 0.0], [2.776547, 1.99008, 0.0], [0.189844, 6.144784, -0.0], [3.018218, 6.351455, -0.0], [0.250234, 10.128648, 0.0], [2.892856, 10.245154, 0.0], [4.342907, -0.000947, 1.535023], [1.536771, 3.929877, 1.535023], [4.460073, 4.125925, 1.535023], [-1.152841, 8.167218, 1.535023], [1.455113, 8.312366, 1.535023], [-1.307978, 12.131217, 1.535023], [3.055694, 4.195636, 0.0], [0.052578, 8.116156, -0.0], [1.34306, 1.838294, 1.535023], [1.668673, 10.311896, 1.535023], [4.387823, 1.019876, 0.0], [-1.359113, 11.110014, 0.0], [0.089786, 5.115032, 1.535023], [3.076839, 7.369512, 1.535023]]}}], "superlattice": {"thicknesses_A": {"β-Al₀.₂₅In₀.₅Ga₁.₂₅O₃": 10.9, "β-In₀.₂₅Ga₁.₇₅O₃": 10.7}, "atoms_held": [2, 5, 9, 12, 16, 19, 22, 25, 29, 32, 36, 39, 44, 47, 50, 53, 58, 61, 64, 67, 71, 74, 78, 81, 85, 88, 93, 96, 100, 103, 107, 110, 113, 116, 121, 124, 127, 130, 135, 138], "structure_before_relaxing_A": {"symbols": ["O", "O", "O", "O", "O", "O", "O", "O", "O", "O", "O", "O", "O", "O", "O", "O", "O", "O", "O", "O", "O", "O", "O", "O", "O", "O", "O", "O", "O", "O", "O", "O", "O", "O", "O", "O", "O", "O", "O", "O", "O", "O", "In", "In", "In", "In", "In", "In", "In", "Al", "Al", "Al", "Ga", "Ga", "Ga", "Ga", "Ga", "Ga", "Ga", "Ga", "Ga", "Ga", "Ga", "Ga", "Ga", "Ga", "Ga", "Ga", "Ga", "Ga", "O", "O", "O", "O", "O", "O", "O", "O", "O", "O", "O", "O", "O", "O", "O", "O", "O", "O", "O", "O", "O", "O", "O", "O", "O", "O", "O", "O", "O", "O", "O", "O", "O", "O", "O", "O", "O", "O", "O", "O", "O", "O", "In", "In", "In", "Ga", "Ga", "Ga", "Ga", "Ga", "Ga", "Ga", "Ga", "Ga", "Ga", "Ga", "Ga", "Ga", "Ga", "Ga", "Ga", "Ga", "Ga", "Ga", "Ga", "Ga", "Ga", "Ga", "Ga", "Ga"], "cell": [[5.89, 0.0, 0.0], [-2.797629, 12.246515, 0.0], [0.0, 0.0, 21.659141]], "positions": [[0.222554, 1.865624, -0.0], [0.222554, 1.865624, 3.118281], [0.222554, 1.865624, 6.236562], [0.222554, 1.865624, 9.354843], [2.74783, 1.955295, 3.118281], [2.74783, 1.955295, 6.236562], [2.74783, 1.955295, 9.354843], [0.143786, 5.927809, -0.0], [0.143786, 5.927809, 3.118281], [0.143786, 5.927809, 6.236562], [0.143786, 5.927809, 9.354843], [2.940529, 6.276288, 3.118281], [2.940529, 6.276288, 6.236562], [2.940529, 6.276288, 9.354843], [0.312758, 10.292997, -0.0], [0.312758, 10.292997, 3.118281], [0.312758, 10.292997, 6.236562], [0.312758, 10.292997, 9.354843], [2.94076, 10.384561, 3.118281], [2.94076, 10.384561, 6.236562], [2.94076, 10.384561, 9.354843], [4.38672, 0.103459, 1.559141], [4.38672, 0.103459, 4.677422], [4.38672, 0.103459, 7.795703], [1.512408, 3.790948, 1.559141], [1.512408, 3.790948, 4.677422], [1.512408, 3.790948, 7.795703], [1.512408, 3.790948, 10.913984], [4.3818, 4.0089, 1.559141], [4.3818, 4.0089, 4.677422], [4.3818, 4.0089, 7.795703], [-1.303965, 8.187163, 1.559141], [-1.303965, 8.187163, 4.677422], [-1.303965, 8.187163, 7.795703], [-1.303965, 8.187163, 10.913984], [1.555151, 8.38799, 1.559141], [1.555151, 8.38799, 4.677422], [1.555151, 8.38799, 7.795703], [-1.289219, 12.237508, 1.559141], [-1.289219, 12.237508, 4.677422], [-1.289219, 12.237508, 7.795703], [-1.289219, 12.237508, 10.913984], [3.003253, 4.121975, -0.0], [3.003253, 4.121975, 3.118281], [3.003253, 4.121975, 6.236562], [3.003253, 4.121975, 9.354843], [0.067215, 8.108132, 3.118281], [0.067215, 8.108132, 6.236562], [0.067215, 8.108132, 9.354843], [1.352322, 1.832465, 1.559141], [1.352322, 1.832465, 4.677422], [1.352322, 1.832465, 7.795703], [1.752285, 10.439205, 1.559141], [1.752285, 10.439205, 4.677422], [1.752285, 10.439205, 7.795703], [1.752285, 10.439205, 10.913984], [4.425191, 1.093749, -0.0], [4.425191, 1.093749, 3.118281], [4.425191, 1.093749, 6.236562], [4.425191, 1.093749, 9.354843], [-1.305986, 11.246232, 3.118281], [-1.305986, 11.246232, 6.236562], [-1.305986, 11.246232, 9.354843], [0.044486, 4.929905, 1.559141], [0.044486, 4.929905, 4.677422], [0.044486, 4.929905, 7.795703], [3.033834, 7.274939, 1.559141], [3.033834, 7.274939, 4.677422], [3.033834, 7.274939, 7.795703], [3.033834, 7.274939, 10.913984], [0.14663, 1.862955, 12.449006], [0.14663, 1.862955, 15.519051], [0.14663, 1.862955, 18.589096], [2.776547, 1.99008, 12.449006], [2.776547, 1.99008, 15.519051], [2.776547, 1.99008, 18.589096], [2.776547, 1.99008, -0.0], [0.189844, 6.144784, 12.449006], [0.189844, 6.144784, 15.519051], [0.189844, 6.144784, 18.589096], [3.018218, 6.351455, 12.449006], [3.018218, 6.351455, 15.519051], [3.018218, 6.351455, 18.589096], [3.018218, 6.351455, -0.0], [0.250234, 10.128648, 12.449006], [0.250234, 10.128648, 15.519051], [0.250234, 10.128648, 18.589096], [2.892856, 10.245154, 12.449006], [2.892856, 10.245154, 15.519051], [2.892856, 10.245154, 18.589096], [2.892856, 10.245154, -0.0], [1.545278, 12.245568, 10.913984], [1.545278, 12.245568, 13.984029], [1.545278, 12.245568, 17.054074], [1.545278, 12.245568, 20.124119], [1.536771, 3.929877, 13.984029], [1.536771, 3.929877, 17.054074], [1.536771, 3.929877, 20.124119], [4.460073, 4.125925, 10.913984], [4.460073, 4.125925, 13.984029], [4.460073, 4.125925, 17.054074], [4.460073, 4.125925, 20.124119], [-1.152841, 8.167218, 13.984029], [-1.152841, 8.167218, 17.054074], [-1.152841, 8.167218, 20.124119], [1.455113, 8.312366, 10.913984], [1.455113, 8.312366, 13.984029], [1.455113, 8.312366, 17.054074], [1.455113, 8.312366, 20.124119], [-1.307978, 12.131217, 13.984029], [-1.307978, 12.131217, 17.054074], [-1.307978, 12.131217, 20.124119], [3.055694, 4.195636, 12.449006], [3.055694, 4.195636, 15.519051], [3.055694, 4.195636, 18.589096], [0.052578, 8.116156, 12.449006], [0.052578, 8.116156, 15.519051], [0.052578, 8.116156, 18.589096], [0.052578, 8.116156, -0.0], [1.34306, 1.838294, 10.913984], [1.34306, 1.838294, 13.984029], [1.34306, 1.838294, 17.054074], [1.34306, 1.838294, 20.124119], [1.668673, 10.311896, 13.984029], [1.668673, 10.311896, 17.054074], [1.668673, 10.311896, 20.124119], [4.387823, 1.019876, 12.449006], [4.387823, 1.019876, 15.519051], [4.387823, 1.019876, 18.589096], [-1.359113, 11.110014, 12.449006], [-1.359113, 11.110014, 15.519051], [-1.359113, 11.110014, 18.589096], [-1.359113, 11.110014, -0.0], [0.089786, 5.115032, 10.913984], [0.089786, 5.115032, 13.984029], [0.089786, 5.115032, 17.054074], [0.089786, 5.115032, 20.124119], [3.076839, 7.369512, 13.984029], [3.076839, 7.369512, 17.054074], [3.076839, 7.369512, 20.124119]]}, "structure_after_relaxing_A": {"symbols": ["O", "O", "O", "O", "O", "O", "O", "O", "O", "O", "O", "O", "O", "O", "O", "O", "O", "O", "O", "O", "O", "O", "O", "O", "O", "O", "O", "O", "O", "O", "O", "O", "O", "O", "O", "O", "O", "O", "O", "O", "O", "O", "In", "In", "In", "In", "In", "In", "In", "Al", "Al", "Al", "Ga", "Ga", "Ga", "Ga", "Ga", "Ga", "Ga", "Ga", "Ga", "Ga", "Ga", "Ga", "Ga", "Ga", "Ga", "Ga", "Ga", "Ga", "O", "O", "O", "O", "O", "O", "O", "O", "O", "O", "O", "O", "O", "O", "O", "O", "O", "O", "O", "O", "O", "O", "O", "O", "O", "O", "O", "O", "O", "O", "O", "O", "O", "O", "O", "O", "O", "O", "O", "O", "O", "O", "In", "In", "In", "Ga", "Ga", "Ga", "Ga", "Ga", "Ga", "Ga", "Ga", "Ga", "Ga", "Ga", "Ga", "Ga", "Ga", "Ga", "Ga", "Ga", "Ga", "Ga", "Ga", "Ga", "Ga", "Ga", "Ga", "Ga"], "cell": [[5.89, 0.0, 0.0], [-2.797629, 12.246515, 0.0], [0.0, 0.0, 21.659141]], "positions": [[0.184787, 1.86232, 0.087964], [0.222733, 1.853015, 3.125546], [0.222554, 1.865624, 6.236562], [0.18563, 1.870145, 9.282408], [2.750341, 1.966572, 3.106194], [2.74783, 1.955295, 6.236562], [2.757807, 1.975554, 9.30319], [0.180297, 6.110496, 0.045601], [0.176096, 5.950146, 3.143638], [0.143786, 5.927809, 6.236562], [0.168958, 5.95758, 9.321468], [2.984202, 6.327921, 3.083721], [2.940529, 6.276288, 6.236562], [2.985467, 6.335034, 9.382703], [0.255146, 10.158247, 0.01112], [0.304271, 10.276269, 3.121291], [0.312758, 10.292997, 6.236562], [0.30407, 10.270653, 9.351074], [2.94084, 10.344003, 3.116952], [2.94076, 10.384561, 6.236562], [2.929281, 10.327617, 9.348535], [4.364585, 0.050272, 1.580672], [4.38672, 0.103459, 4.677422], [4.377778, 0.077226, 7.780349], [1.517235, 3.832998, 1.562002], [1.512408, 3.790948, 4.677422], [1.520003, 3.801166, 7.794287], [1.532353, 3.889315, 10.908425], [4.415785, 4.076289, 1.574352], [4.3818, 4.0089, 4.677422], [4.380272, 4.026303, 7.792583], [-1.219836, 8.176981, 1.40823], [-1.303965, 8.187163, 4.677422], [-1.29852, 8.204046, 7.811459], [-1.227586, 8.18744, 11.061955], [1.503642, 8.354899, 1.467313], [1.555151, 8.38799, 4.677422], [1.543338, 8.382462, 7.805668], [-1.291577, 12.214398, 1.559395], [-1.289219, 12.237508, 4.677422], [-1.291929, 12.230393, 7.797837], [-1.297464, 12.163082, 10.907666], [3.041862, 4.156664, 0.015164], [3.008676, 4.158357, 3.112075], [3.003253, 4.121975, 6.236562], [3.016486, 4.165972, 9.355138], [0.051645, 8.102165, 3.078355], [0.067215, 8.108132, 6.236562], [0.05046, 8.099108, 9.400604], [1.366567, 1.837097, 1.591276], [1.352322, 1.832465, 4.677422], [1.363133, 1.837049, 7.774543], [1.715468, 10.378894, 1.570971], [1.752285, 10.439205, 4.677422], [1.742605, 10.411887, 7.782447], [1.708133, 10.378927, 10.892688], [4.407872, 1.050848, 0.036348], [4.421583, 1.086172, 3.115077], [4.425191, 1.093749, 6.236562], [4.404311, 1.06902, 9.330271], [-1.317319, 11.234681, 3.12356], [-1.305986, 11.246232, 6.236562], [-1.32639, 11.206431, 9.333285], [0.072484, 5.01583, 1.548523], [0.044486, 4.929905, 4.677422], [0.049544, 4.932551, 7.789295], [3.058094, 7.326966, 1.510684], [3.033834, 7.274939, 4.677422], [3.036295, 7.290466, 7.795737], [3.055353, 7.330227, 10.953343], [0.151367, 1.879554, 12.434775], [0.14663, 1.862955, 15.519051], [0.149361, 1.862777, 18.60105], [2.774548, 1.982957, 12.453602], [2.776547, 1.99008, 15.519051], [2.777378, 1.992346, 18.594038], [2.765875, 1.976582, 0.068311], [0.171971, 6.122957, 12.422454], [0.189844, 6.144784, 15.519051], [0.189279, 6.138214, 18.599868], [2.987604, 6.30347, 12.47517], [3.018218, 6.351455, 15.519051], [3.011708, 6.34324, 18.58446], [2.987202, 6.301504, -0.014671], [0.256985, 10.154271, 12.454018], [0.250234, 10.128648, 15.519051], [0.248575, 10.133763, 18.599678], [2.892132, 10.304576, 12.445132], [2.892856, 10.245154, 15.519051], [2.887182, 10.262552, 18.603015], [2.901966, 10.318385, 0.020909], [1.569821, 12.306867, 10.883193], [1.547432, 12.260347, 13.978574], [1.545278, 12.245568, 17.054074], [1.552463, 12.27997, 20.149642], [1.53341, 3.927119, 13.98815], [1.536771, 3.929877, 17.054074], [1.529669, 3.916135, 20.135559], [4.424934, 4.068391, 10.893638], [4.463386, 4.120344, 13.985185], [4.460073, 4.125925, 17.054074], [4.457096, 4.112075, 20.140149], [-1.15875, 8.160672, 14.005783], [-1.152841, 8.167218, 17.054074], [-1.153942, 8.144904, 20.107886], [1.499433, 8.351722, 11.003712], [1.456858, 8.314418, 13.986038], [1.455113, 8.312366, 17.054074], [1.460936, 8.318207, 20.13399], [-1.307103, 12.138036, 13.988325], [-1.307978, 12.131217, 17.054074], [-1.300465, 12.149665, 20.134983], [3.051478, 4.15944, 12.454297], [3.055694, 4.195636, 15.519051], [3.056152, 4.184944, 18.594996], [0.058288, 8.131885, 12.498581], [0.052578, 8.116156, 15.519051], [0.053318, 8.119548, 18.583407], [0.059048, 8.129774, -0.037852], [1.32811, 1.841389, 10.872127], [1.342257, 1.837637, 13.97911], [1.34306, 1.838294, 17.054074], [1.327816, 1.841742, 20.159515], [1.671615, 10.332572, 13.976891], [1.668673, 10.311896, 17.054074], [1.673247, 10.343041, 20.148622], [4.394256, 1.037301, 12.441667], [4.387823, 1.019876, 15.519051], [4.387317, 1.023322, 18.594685], [-1.346015, 11.1349, 12.440353], [-1.359113, 11.110014, 15.519051], [-1.359591, 11.123302, 18.601401], [-1.338939, 11.161843, 0.036435], [0.064464, 5.035773, 10.918479], [0.089927, 5.114215, 13.979746], [0.089786, 5.115032, 17.054074], [0.084152, 5.111059, 20.141146], [3.074218, 7.357967, 13.985759], [3.076839, 7.369512, 17.054074], [3.073179, 7.349913, 20.125013]]}}, "run_times": ["r²SCAN relaxation of a strained layer in the DFT code, 2 runs (20 atoms): 42 to 47 s each on 16 vCPUs (AMD EPYC).", "r²SCAN bands and permittivity of a strained layer in the DFT code, 2 runs (20 atoms): 114 to 116 s each on 16 vCPUs (AMD EPYC).", "r²SCAN, HSE06, dielectric-dependent hybrid and spin–orbit levels of a strained layer in the DFT code, 2 runs (20 atoms): 134 to 188 s each on 16 vCPUs (AMD EPYC, Intel Xeon).", "r²SCAN relaxation of the superlattice (140 atoms): 173 s on 16 vCPUs (AMD EPYC)."]}